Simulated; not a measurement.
{"formula": "RbNaFe2Cl8", "space_group": "C2/m", "property": "refractive index and optical absorption", "method": {"name": "r²SCAN+U+rVV10 by independent particles, moved to HSE06's gap, without excitons, local fields, phonons or spin–orbit coupling", "program": "dft", "known_error": "We have no test on magnets, and in our tests on 54 other crystals with direct gaps over 1.2 eV, it missed the refractive index measured below the gap by 3% on average."}, "notes": ["In a magnet one shift for all transitions is crude, and those within an ion's own shell, which colour many such crystals, are missing.", "The onsets share the error of HSE06's gap. In our tests on 44 magnetic insulators of 3d metals, HSE06 missed the measured gap, mostly an edge of absorption, by 0.7 eV on average, and was usually too wide.", "The remaining notes are on the crystal's structure and ground state.", "In our tests on five chlorides and bromides, the gap in r²SCAN with a U was up to 1.5 eV too narrow.", "r²SCAN+U+rVV10 can choose the wrong magnetic order, or give one to a crystal that really has none."], "structure": {"cell": {"a": 10.225, "b": 7.307, "c": 9.47, "beta": 99.5}, "sites": [["Rb", "2a", 0, 0, 0], ["Na", "2c", 0, 0, 0.5], ["Fe", "4i", 0.4074, 0, 0.7202], ["Cl", "4i", 0.2684, 0, 0.5172], ["Cl", "4i", 0.3194, 0, 0.9176], ["Cl", "8j", 0.0357, 0.2538, 0.7232]], "relaxed_in": "r²SCAN+U+rVV10 (U = 2.5 eV on Fe)", "starting_structure": "a calculated one from the Alexandria database"}, "values": {"refractive_index_at_long_wavelengths": 1.71, "electronic_permittivity": 2.92, "refractive_index_at_589_nm": 1.76, "refractive_index_at_589_nm_by_polarisation": {"along a": 1.74, "along b": 1.75, "perpendicular to the ab plane": 1.79}, "birefringence_at_long_wavelengths": 0.036, "birefringence_at_589_nm": 0.044, "abbe_number": 16, "onset_of_direct_absorption_at_1_per_μm_eV": 3.73, "onset_above_band_gap_eV": 0.07, "onset_of_direct_absorption_at_10_per_μm_eV": 3.88, "direct_absorption_at_589_nm_per_μm": 0, "efficiency_of_an_ideal_solar_cell_0.5_μm_thick_by_direct_absorption_percent": 0.5}, "ground_state": {"method": "r²SCAN+U+rVV10", "program": "dft", "energy_above_hull_meV_per_atom": 22, "magnetic_order": "antiferromagnetic"}, "notes_on_the_results": {"notes": ["Every transition is moved up by 0.91 eV, which makes the least direct gap 3.70 eV, as in HSE06. The band gap in HSE06 is 3.66 eV, and without phonons nothing is absorbed between the two.", "The transition across r²SCAN+U+rVV10's least direct gap is weak: its Kane energy 2|p|²/m is 0.01 eV, as a mean over polarisations. That is summed over the 2 transitions within about 0.03 eV of the lowest. The first transition at that point whose mean Kane energy is 1 eV or more lies 2.54 eV higher.", "The polarisations' onsets lie close together: their spread, from where one reaches 1 per μm to where all do, is 0.07 eV.", "Up to 11 eV, the mean ε₂, smoothed by 0.1 eV, has peaks of 3.3 at 4.1 eV, 1.9 at 6.1 eV and 2.9 at 7.0 eV."]}, "run_times": {"this_property": ["HSE06 single point with band energies (24 atoms, 12 k-points, bands at 4 k-points, spin-polarised): 34 s on 32 vCPUs (AMD EPYC).", "r²SCAN+U+rVV10 single point with independent-particle optics (24 atoms, 64 k-points, 32-point k-mesh for the optics, 249 bands, k·p interpolation between the k-points, spin-polarised): 1.9 min on 16 vCPUs (AMD EPYC).", "r²SCAN+U+rVV10 single point with independent-particle optics (24 atoms, 64 k-points, 1 k-point for the optics, 72 empty bands, spin-polarised): 88 s on 16 vCPUs (AMD EPYC).", "Together these used 73 vCPU-minutes."]}}